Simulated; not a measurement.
{"formula": "Te", "space_group": "C2/m", "property": "shifts of the vibrations at Γ with pressure", "method": {"name": "harmonic modes at Γ, from force constants by displacements in r²SCAN+rVV10, in cells with 2% less and more volume, with the shape and atoms relaxed", "program": "The DFT code, with our own scripts for the modes and their slopes", "known_error": "In our only test on a metal, Sb, the slope was nearly twice the measured one, while in 14 insulators without moments, half of 62 measured slopes, all under 10 cm⁻¹ per GPa, were met within 0.4."}, "notes": ["A Grüneisen parameter is −d ln ν/d ln V, and a slope is that times the frequency over the bulk modulus, both at zero pressure and 0 K.", "A line whose frequency is imaginary or zero is given no shift.", "Under 50 cm⁻¹ neither a Grüneisen parameter nor a slope counts as a value, since a small error in the forces can change them much.", "In our tests, two codes' Grüneisen parameters differed by up to 0.15 for lines above 170 cm⁻¹, and mostly by up to 0.4 for those from 90 to 150, and none under 90 was compared. For a line near 90 cm⁻¹ that pressure softens fast, they were −5.9 and −4.4.", "The cell's angles change too, so the axes' changes needn't add up to the volume's.", "A negative frequency is an imaginary one.", "The k-points can move a metal's low modes far: in our tests a denser mesh raised one by half in one metal, and made a large imaginary one real in another.", "The values leave out spin–orbit coupling."], "caution": "Some of these results are doubtful; see the notes after them.", "values": {"highest_mode_slope_cm-1_per_GPa": null, "highest_mode_gruneisen_parameter": null, "least_gruneisen_parameter_of_modes_from_50_cm-1": null, "modes": [{"frequency_cm-1": -103, "symmetry": "Bg", "allowed_in": "Raman", "gruneisen_parameter": null, "slope_cm-1_per_GPa": null}, {"frequency_cm-1": -86, "symmetry": "Bu", "allowed_in": "infrared", "gruneisen_parameter": null, "slope_cm-1_per_GPa": null}, {"frequency_cm-1": 39, "symmetry": "Au", "allowed_in": "infrared", "gruneisen_parameter": null, "slope_cm-1_per_GPa": null}, {"frequency_cm-1": 66, "symmetry": "Bu", "allowed_in": "infrared", "gruneisen_parameter": null, "slope_cm-1_per_GPa": null}, {"frequency_cm-1": 89, "symmetry": "Ag", "allowed_in": "Raman", "gruneisen_parameter": null, "slope_cm-1_per_GPa": null}, {"frequency_cm-1": 120, "symmetry": "Ag", "allowed_in": "Raman", "gruneisen_parameter": null, "slope_cm-1_per_GPa": null}], "bulk_modulus_GPa": 45, "percent_change_of_axes_for_1_percent_of_volume": {"a": 0.57, "b": 0.41, "c": 0.01}}, "measured": ["Measured on Te (hexagonal, P3121): bulk modulus 23.02 GPa.", "Measured on Te (P3121): bulk modulus 23 GPa (measurement temperature between 1 and 300 K)."], "structure": {"cell": {"a": 7.538, "b": 4.272, "c": 5.968, "beta": 90.81}, "sites": [["Te", "2a", 0, 0, 0], ["Te", "4i", 0.3119, 0, 0.3381]], "relaxed_in": "r²SCAN+rVV10", "starting_structure": "a calculated one from the Materials Project"}, "ground_state": {"method": "r²SCAN+rVV10", "program": "dft", "energy_above_hull_meV_per_atom": 58, "magnetic_order": "none"}, "notes_on_the_results": {"notes": ["If it's really a metal, free electrons largely hide the infrared lines.", "An imaginary frequency means that in r²SCAN+rVV10 the crystal would distort along that vibration. Moving the atoms along the vibration at 103i cm⁻¹ would lower the space group to P-1.", "No shift counts as a value, since the structure is unstable as calculated.", "Its harmonic spectrum, by frozen waves, has a mode of 97i cm⁻¹ at Γ, so the crystal may distort at 0 K, and all of this is for the undistorted structure.", "The remaining notes are on the crystal's structure and ground state.", "The crystal lies 58 meV per atom above another structure of this formula, a measured one (COD 9008580) in space group P3_221, whose strongest bonds, judged by their lengths, form chains.", "Spin–orbit coupling takes the ground state's density of states at the Fermi level from 0.16 to 0.20 per eV per atom."]}, "run_times": {"this_property": ["r²SCAN+rVV10 relaxation in a fixed cell, 9 runs (3 atoms, 2,560 k-points): from 12 s (1 step) to 32 s (4 steps) on 16 vCPUs (AMD EPYC), summing to 3.0 min.", "r²SCAN+rVV10 finite-difference Γ-point phonons with their ground state, 3 runs (3 atoms, 2,160 k-points): 2.4 to 2.6 min each on 16 vCPUs (AMD EPYC), summing to 7.6 min.", "Together these used 2.8 vCPU-hours."]}}